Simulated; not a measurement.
{"formula": "GaVMoO6", "space_group": "P4_2nm", "property": "effective masses", "method": {"name": "r²SCAN+U without spin–orbit coupling or phonons, as the bare bands' conductivity masses, averaged over each edge's carriers at 300 K", "program": "The DFT code and BoltzTraP2 26.3.1"}, "notes": ["A carrier's mass is the harmonic mean over directions.", "The distance to the next band is the least at one k-point, among the states within 0.1 eV of the edge.", "The moments are held in their order, which a real crystal may have lost at 300 K. Another order, even of nearly the same energy, can halve or double a heavy mass.", "These masses can depend strongly on the U, and with the same U two codes differed by a quarter in one of our tests. Real carriers in such a crystal may hop as small polarons, which are left out.", "The remaining notes are on the crystal's structure and ground state.", "The gap in r²SCAN+U may be too narrow, but a U on Mo or W can also open a gap in a crystal that is really a metal.", "r²SCAN+U can choose the wrong magnetic order, or give one to a crystal that really has none.", "A U can give moments to a compound with one d electron that really has none, as it does the metal SrVO₃, and VO₂, whose ions really pair."], "caution": "Some of these results are doubtful; see the notes after them.", "values": {"electron_mass_mₑ": 2.4, "electron_masses_by_direction_mₑ": {"in the ab plane": 2.2, "along c": 3.0}, "electron_density_of_states_mass_mₑ": 4.5, "effective_density_of_conduction_states_at_300_K_per_cm3": 2.4e+20, "distance_to_the_next_conduction_band_of_its_spin_eV": 0.0, "hole_mass_mₑ": 9.3, "hole_masses_by_direction_mₑ": {"in the ab plane": 7.2, "along c": 22}, "hole_density_of_states_mass_mₑ": 13, "effective_density_of_valence_states_at_300_K_per_cm3": 1.2e+21, "distance_to_the_next_valence_band_of_its_spin_eV": 0.0}, "structure": {"cell": {"a": 4.502, "c": 9.159}, "sites": [["Ga", "2a", 0, 0, 0], ["V", "2a", 0, 0, 0.3369], ["Mo", "2a", 0, 0, 0.665], ["O", "4c", 0.1957, 0.1957, 0.4982], ["O", "4c", 0.201, 0.201, 0.1691], ["O", "4c", 0.2054, 0.2054, 0.8336]], "relaxed_in": "r²SCAN+U (U = 1 eV on V and 2.7 eV on Mo)", "starting_structure": "a calculated one from the Alexandria database"}, "ground_state": {"method": "r²SCAN+U", "program": "dft", "energy_above_hull_meV_per_atom": 18, "magnetic_order": "antiferromagnetic"}, "notes_on_the_results": {"notes": ["HSE06 puts a band edge in another valley, so the masses may differ from these.", "The magnetic cell is twice as large as the crystal's primitive cell. That folds the bands, so the next band can be the same one, brought from another wavevector."], "on_the_method": {"known_error": "We have no test on magnets or on bands as narrow as its holes', whose masses depend strongly on the functional and the U, and whose real carriers often hop as small polarons."}}, "run_times": {"this_property": ["r²SCAN+U single point with band energies, 7 runs (36 atoms, 100 k-points, spin-polarised): from 23 s (bands at 1 k-point) to 4.7 min (bands at 320 k-points) on 16 vCPUs (AMD EPYC), summing to 15 min.", "BoltzTraP2, band interpolation and Boltzmann transport (36 atoms, 16 bands, 266 irreducible k-points): 11 s on 4 vCPUs (Intel Xeon).", "Together these used 3.9 vCPU-hours."]}}